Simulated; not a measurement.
{"series": "HfO2 with 1 Si on cation sites and n uncompensated anion vacancies, in a cell of 32 formula units, stress-free", "what_changes": "the number n", "about": "These values are gathered from the members' own records, and the series may have further members that aren't given here. A pair of members is compared in the methods that have both. The methods disagree on it if two put it in opposite orders, each by more than any stated margin, and it's otherwise too close to tell if one is within that margin. Signs are counted likewise. A percentage is null where the mean size is within the margin. Agreement between methods doesn't show that they're right.", "quantities": [{"quantity": "the monoclinic (P2₁/c) phase's energy over the polar phase's, in meV per formula unit", "methods_and_checks": ["DFT, from structures that the learned potential PET-MAD proposed. Each semilocal functional has its own relaxations, and any other method is a single point on those of r²SCAN+rVV10. The nearest checks against measurements follow, for r²SCAN+rVV10. The tetragonal phase's energy over the monoclinic's at 0 K, against the heats of that change in hot HfO2 and ZrO2: 28% too high on 2 values (mark 30%); the change is 98% off. This missed our marks. Whether the dopants with which one lab found a high remanent polarisation (Y, La, Sr, Ba, Nd, Sm and Er) favour polar over monoclinic HfO2, at 6.25%, more than those with a low one (Al, Ga, In, Mg, Co and Ni): 42 of 42 pairs go the right way. This met our marks. The order within either group wasn't tested. Which way HfO2's phases move with more Y, Sr, Ba, Mg or Ce, against experiment: 5 of 6 go the right way. This met our marks. The wrong one is Mg's."], "members": [{"member": "n = 0 (Hf31SiO64)", "r²SCAN+rVV10": -42.3, "r²SCAN": -59.4, "PBEsol": -58.6, "LDA": -48.8, "HSE06": -68.4}, {"member": "n = 1 (Hf31SiO63)", "r²SCAN+rVV10": -37.4, "r²SCAN": -58.5, "PBEsol": -54.8, "LDA": -39.5, "HSE06": -69.1}, {"member": "n = 2 (Hf31SiO62)", "r²SCAN+rVV10": -58.3, "r²SCAN": -79.1, "PBEsol": -74.0, "LDA": -59.5, "HSE06": -87.3}], "agreement": {"margin": 2.0, "all methods": {"on_each_member's_sign": {"agree": 3, "disagree": 0}, "on_each_pair's_order": {"agree": 2, "disagree": 0, "too_close_to_tell": 1}}, "r²SCAN against r²SCAN+rVV10": {"on_each_member's_sign": {"agree": 3, "disagree": 0}, "on_each_pair's_order": {"agree": 2, "disagree": 0, "too_close_to_tell": 1}, "mean_difference": -19.7, "mean_absolute_difference_as_percent_of_the_mean_size": 42.8, "mean_absolute_difference_in_changes_between_members_as_percent_of_their_mean_size": 19.1}, "PBEsol against r²SCAN+rVV10": {"on_each_member's_sign": {"agree": 3, "disagree": 0}, "on_each_pair's_order": {"agree": 3, "disagree": 0}, "mean_difference": -16.5, "mean_absolute_difference_as_percent_of_the_mean_size": 35.8, "mean_absolute_difference_in_changes_between_members_as_percent_of_their_mean_size": 8.1}, "LDA against r²SCAN+rVV10": {"on_each_member's_sign": {"agree": 3, "disagree": 0}, "on_each_pair's_order": {"agree": 3, "disagree": 0}, "mean_difference": -3.27, "mean_absolute_difference_as_percent_of_the_mean_size": 7.1, "mean_absolute_difference_in_changes_between_members_as_percent_of_their_mean_size": 25.4}, "HSE06 against r²SCAN+rVV10": {"on_each_member's_sign": {"agree": 3, "disagree": 0}, "on_each_pair's_order": {"agree": 2, "disagree": 0, "too_close_to_tell": 1}, "mean_difference": -28.9, "mean_absolute_difference_as_percent_of_the_mean_size": 62.9, "mean_absolute_difference_in_changes_between_members_as_percent_of_their_mean_size": 26.8}}}, {"quantity": "the tetragonal (P4₂/nmc) phase's energy over the polar phase's, in meV per formula unit", "methods_and_checks": ["DFT, from structures that the learned potential PET-MAD proposed. Each semilocal functional has its own relaxations, and any other method is a single point on those of r²SCAN+rVV10. The nearest checks against measurements follow, for r²SCAN+rVV10. The tetragonal phase's energy over the monoclinic's at 0 K, against the heats of that change in hot HfO2 and ZrO2: 28% too high on 2 values (mark 30%); the change is 98% off. This missed our marks. Whether the dopants with which one lab found a high remanent polarisation (Y, La, Sr, Ba, Nd, Sm and Er) favour polar over monoclinic HfO2, at 6.25%, more than those with a low one (Al, Ga, In, Mg, Co and Ni): 42 of 42 pairs go the right way. This met our marks. The order within either group wasn't tested. Which way HfO2's phases move with more Y, Sr, Ba, Mg or Ce, against experiment: 5 of 6 go the right way. This met our marks. The wrong one is Mg's."], "members": [{"member": "n = 0 (Hf31SiO64)", "note": "Its own record lists a doubt. Of the Hf and Zr that could have eight bonds in the tetragonal cell, fewer keep them in r²SCAN (32%) than in r²SCAN+rVV10 (100%). So that cell has distorted there, and part of the difference between the functionals is one of structure.", "r²SCAN+rVV10": 28.1, "PBEsol": 30.4, "LDA": 22.6, "HSE06": 25.5}, {"member": "n = 1 (Hf31SiO63)", "note": "Its own record lists a doubt. Of the Hf and Zr that could have eight bonds in the tetragonal cell, fewer keep them in r²SCAN (44%) than in r²SCAN+rVV10 (85%). So that cell has distorted there, and part of the difference between the functionals is one of structure.", "r²SCAN+rVV10": 38.7, "PBEsol": 39.5, "LDA": 33.2, "HSE06": 33.3}, {"member": "n = 2 (Hf31SiO62)", "note": "Its own record lists a doubt. Of the Hf and Zr that could have eight bonds in the tetragonal cell, fewer keep them in r²SCAN (39%) than in r²SCAN+rVV10 (99%). So that cell has distorted there, and part of the difference between the functionals is one of structure.", "r²SCAN+rVV10": 35.0, "PBEsol": 35.6, "LDA": 28.0, "HSE06": 30.1}]}, {"quantity": "the polar phase's gap, in eV", "methods_and_checks": ["DFT, from structures that the learned potential PET-MAD proposed. Each semilocal functional has its own relaxations, and any other method is a single point on those of r²SCAN+rVV10. The gap counts a defect's level. The nearest checks against measurements follow. The HSE06 gap, against a film of Hf0.5Zr0.5O2: 6% too high on 1 value (mark 10%). This met our marks."], "members": [{"member": "n = 0 (Hf31SiO64)", "r²SCAN+rVV10": 4.9, "r²SCAN": 4.93, "PBEsol": 4.3, "LDA": 4.27, "HSE06": 6.07}, {"member": "n = 1 (Hf31SiO63)", "r²SCAN+rVV10": 1.73, "r²SCAN": 1.75, "PBEsol": 1.34, "LDA": 1.24, "HSE06": 2.41}, {"member": "n = 2 (Hf31SiO62)", "r²SCAN+rVV10": 1.5, "r²SCAN": 1.5, "PBEsol": 1.17, "LDA": 1.1, "HSE06": 2.1}], "agreement": {"margin": 0.03, "all methods": {"on_each_member's_sign": {"agree": 3, "disagree": 0}, "on_each_pair's_order": {"agree": 3, "disagree": 0}}, "r²SCAN against r²SCAN+rVV10": {"on_each_member's_sign": {"agree": 3, "disagree": 0}, "on_each_pair's_order": {"agree": 3, "disagree": 0}, "mean_difference": 0.0167, "mean_absolute_difference_as_percent_of_the_mean_size": 0.6, "mean_absolute_difference_in_changes_between_members_as_percent_of_their_mean_size": 0.9}, "PBEsol against r²SCAN+rVV10": {"on_each_member's_sign": {"agree": 3, "disagree": 0}, "on_each_pair's_order": {"agree": 3, "disagree": 0}, "mean_difference": -0.44, "mean_absolute_difference_as_percent_of_the_mean_size": 16.2, "mean_absolute_difference_in_changes_between_members_as_percent_of_their_mean_size": 7.9}, "LDA against r²SCAN+rVV10": {"on_each_member's_sign": {"agree": 3, "disagree": 0}, "on_each_pair's_order": {"agree": 3, "disagree": 0}, "mean_difference": -0.507, "mean_absolute_difference_as_percent_of_the_mean_size": 18.7, "mean_absolute_difference_in_changes_between_members_as_percent_of_their_mean_size": 6.8}, "HSE06 against r²SCAN+rVV10": {"on_each_member's_sign": {"agree": 3, "disagree": 0}, "on_each_pair's_order": {"agree": 3, "disagree": 0}, "mean_difference": 0.817, "mean_absolute_difference_as_percent_of_the_mean_size": 30.1, "mean_absolute_difference_in_changes_between_members_as_percent_of_their_mean_size": 16.8}}}, {"quantity": "the barrier to uniform reversal by the tetragonal structure, in meV per formula unit", "methods_and_checks": ["DFT, from structures that the learned potential PET-MAD proposed. Each semilocal functional has its own relaxations, and any other method is a single point on those of r²SCAN+rVV10. A barrier is its top over the starting state, so it leaves out the larger climb from any lower structure on the way. Barriers have no measured values. The nearest checks against measurements follow, for r²SCAN+rVV10. The steepest slope of a uniform reversal's energy against its polarisation, on the route where it's least, against the coercive fields along c of (111) HfO2 films with Ce, Y or Zr: 7.7 times as large on 5 values (mark 50%). This missed our marks. Films switch by nuclei and moving walls."], "members": [{"member": "n = 0 (Hf31SiO64)", "note": "Its own record lists a doubt. In r²SCAN the band by the tetragonal structure settled on another way than in r²SCAN+rVV10, so its top (40.5 meV per formula unit) isn't counted as this route's barrier.", "r²SCAN+rVV10": 37.8, "PBEsol": 40.2, "LDA": 42.2, "HSE06": 32.4}, {"member": "n = 1 (Hf31SiO63)", "r²SCAN+rVV10": 53.7, "r²SCAN": 54.1, "PBEsol": 54.7, "LDA": 57.7, "HSE06": 46.7}, {"member": "n = 2 (Hf31SiO62)", "r²SCAN+rVV10": 63.2, "r²SCAN": 57.9, "PBEsol": 64.3, "LDA": 68.3, "HSE06": 53.7}], "agreement": {"margin": 2.0, "all methods": {"on_each_member's_sign": {"agree": 3, "disagree": 0}, "on_each_pair's_order": {"agree": 3, "disagree": 0}}, "PBEsol against r²SCAN+rVV10": {"on_each_member's_sign": {"agree": 3, "disagree": 0}, "on_each_pair's_order": {"agree": 3, "disagree": 0}, "mean_difference": 1.5, "mean_absolute_difference_as_percent_of_the_mean_size": 2.9, "mean_absolute_difference_in_changes_between_members_as_percent_of_their_mean_size": 5.5}, "LDA against r²SCAN+rVV10": {"on_each_member's_sign": {"agree": 3, "disagree": 0}, "on_each_pair's_order": {"agree": 3, "disagree": 0}, "mean_difference": 4.5, "mean_absolute_difference_as_percent_of_the_mean_size": 8.7, "mean_absolute_difference_in_changes_between_members_as_percent_of_their_mean_size": 4.3}, "HSE06 against r²SCAN+rVV10": {"on_each_member's_sign": {"agree": 3, "disagree": 0}, "on_each_pair's_order": {"agree": 3, "disagree": 0}, "mean_difference": -7.3, "mean_absolute_difference_as_percent_of_the_mean_size": 14.2, "mean_absolute_difference_in_changes_between_members_as_percent_of_their_mean_size": 16.1}, "r²SCAN against r²SCAN+rVV10": {"on_each_member's_sign": {"agree": 2, "disagree": 0}, "on_each_pair's_order": {"agree": 1, "disagree": 0}, "mean_difference": -2.45, "mean_absolute_difference_as_percent_of_the_mean_size": 4.9, "mean_absolute_difference_in_changes_between_members_as_percent_of_their_mean_size": 60.0}}}, {"quantity": "the barrier to uniform reversal across the cation planes, in meV per formula unit", "methods_and_checks": ["DFT, from structures that the learned potential PET-MAD proposed. Each semilocal functional has its own relaxations, and any other method is a single point on those of r²SCAN+rVV10. A barrier is its top over the starting state, so it leaves out the larger climb from any lower structure on the way. Barriers have no measured values. The nearest checks against measurements follow, for r²SCAN+rVV10. The steepest slope of a uniform reversal's energy against its polarisation, on the route where it's least, against the coercive fields along c of (111) HfO2 films with Ce, Y or Zr: 7.7 times as large on 5 values (mark 50%). This missed our marks. Films switch by nuclei and moving walls."], "members": [{"member": "n = 0 (Hf31SiO64)", "r²SCAN+rVV10": 180.1, "r²SCAN": 192.7, "PBEsol": 176.6, "LDA": 170.1, "HSE06": 209.4}, {"member": "n = 1 (Hf31SiO63)", "r²SCAN+rVV10": 172.6, "r²SCAN": 186.1, "PBEsol": 170.8, "LDA": 165.3, "HSE06": 202.0}, {"member": "n = 2 (Hf31SiO62)", "r²SCAN+rVV10": 163.3, "r²SCAN": 177.8, "PBEsol": 161.4, "LDA": 153.5, "HSE06": 194.2}], "agreement": {"margin": 2.0, "all methods": {"on_each_member's_sign": {"agree": 3, "disagree": 0}, "on_each_pair's_order": {"agree": 3, "disagree": 0}}, "r²SCAN against r²SCAN+rVV10": {"on_each_member's_sign": {"agree": 3, "disagree": 0}, "on_each_pair's_order": {"agree": 3, "disagree": 0}, "mean_difference": 13.5, "mean_absolute_difference_as_percent_of_the_mean_size": 7.9, "mean_absolute_difference_in_changes_between_members_as_percent_of_their_mean_size": 11.3}, "PBEsol against r²SCAN+rVV10": {"on_each_member's_sign": {"agree": 3, "disagree": 0}, "on_each_pair's_order": {"agree": 3, "disagree": 0}, "mean_difference": -2.4, "mean_absolute_difference_as_percent_of_the_mean_size": 1.4, "mean_absolute_difference_in_changes_between_members_as_percent_of_their_mean_size": 10.1}, "LDA against r²SCAN+rVV10": {"on_each_member's_sign": {"agree": 3, "disagree": 0}, "on_each_pair's_order": {"agree": 3, "disagree": 0}, "mean_difference": -9.03, "mean_absolute_difference_as_percent_of_the_mean_size": 5.3, "mean_absolute_difference_in_changes_between_members_as_percent_of_their_mean_size": 16.1}, "HSE06 against r²SCAN+rVV10": {"on_each_member's_sign": {"agree": 3, "disagree": 0}, "on_each_pair's_order": {"agree": 3, "disagree": 0}, "mean_difference": 29.9, "mean_absolute_difference_as_percent_of_the_mean_size": 17.4, "mean_absolute_difference_in_changes_between_members_as_percent_of_their_mean_size": 9.5}}}, {"quantity": "the polarisation that reverses by the tetragonal structure, in μC/cm²", "methods_and_checks": ["DFT, from structures that the learned potential PET-MAD proposed. Each semilocal functional has its own relaxations, and any other method is a single point on those of r²SCAN+rVV10. The nearest checks against measurements follow, for r²SCAN+rVV10. The polarisation by the tetragonal route, against spontaneous ones inferred from Y-doped HfO2 films: 12% off on 3 values (mark 20%). This met our marks. That polarisation, against √3 times the remanent one of (111) HfO2 films with Ce, Y or Zr: 2.1 times as large on 5 values (mark 20%); the changes are 46% off; 2 of 2 go the right way. This missed our marks. A remanent value counts only the part of a film that is polar and switches."], "members": [{"member": "n = 0 (Hf31SiO64)", "r²SCAN+rVV10": 48.9, "r²SCAN": 46.4, "PBEsol": 49.4, "LDA": 52.3}, {"member": "n = 1 (Hf31SiO63)", "r²SCAN+rVV10": 50.3, "r²SCAN": 48.2, "PBEsol": 50.9, "LDA": 53.6}, {"member": "n = 2 (Hf31SiO62)", "r²SCAN+rVV10": 51.3, "r²SCAN": 49.2, "PBEsol": 51.8, "LDA": 54.5}], "agreement": {"margin": 0.3, "all methods": {"on_each_member's_sign": {"agree": 3, "disagree": 0}, "on_each_pair's_order": {"agree": 3, "disagree": 0}}, "r²SCAN against r²SCAN+rVV10": {"on_each_member's_sign": {"agree": 3, "disagree": 0}, "on_each_pair's_order": {"agree": 3, "disagree": 0}, "mean_difference": -2.23, "mean_absolute_difference_as_percent_of_the_mean_size": 4.5, "mean_absolute_difference_in_changes_between_members_as_percent_of_their_mean_size": 16.7}, "PBEsol against r²SCAN+rVV10": {"on_each_member's_sign": {"agree": 3, "disagree": 0}, "on_each_pair's_order": {"agree": 3, "disagree": 0}, "mean_difference": 0.533, "mean_absolute_difference_as_percent_of_the_mean_size": 1.1, "mean_absolute_difference_in_changes_between_members_as_percent_of_their_mean_size": 4.2}, "LDA against r²SCAN+rVV10": {"on_each_member's_sign": {"agree": 3, "disagree": 0}, "on_each_pair's_order": {"agree": 3, "disagree": 0}, "mean_difference": 3.3, "mean_absolute_difference_as_percent_of_the_mean_size": 6.6, "mean_absolute_difference_in_changes_between_members_as_percent_of_their_mean_size": 8.3}}}, {"quantity": "the polarisation that reverses across the cation planes, in μC/cm²", "methods_and_checks": ["DFT, from structures that the learned potential PET-MAD proposed. Each semilocal functional has its own relaxations, and any other method is a single point on those of r²SCAN+rVV10. The nearest checks against measurements follow, for r²SCAN+rVV10. The polarisation by the tetragonal route, against spontaneous ones inferred from Y-doped HfO2 films: 12% off on 3 values (mark 20%). This met our marks. That polarisation, against √3 times the remanent one of (111) HfO2 films with Ce, Y or Zr: 2.1 times as large on 5 values (mark 20%); the changes are 46% off; 2 of 2 go the right way. This missed our marks. A remanent value counts only the part of a film that is polar and switches."], "members": [{"member": "n = 0 (Hf31SiO64)", "r²SCAN+rVV10": 73.3, "r²SCAN": 74.9, "PBEsol": 72.9, "LDA": 72.1}, {"member": "n = 1 (Hf31SiO63)", "r²SCAN+rVV10": 73.1, "r²SCAN": 74.4, "PBEsol": 72.7, "LDA": 72.2}, {"member": "n = 2 (Hf31SiO62)", "r²SCAN+rVV10": 72.2, "r²SCAN": 73.5, "PBEsol": 71.8, "LDA": 71.3}], "agreement": {"margin": 0.3, "all methods": {"on_each_member's_sign": {"agree": 3, "disagree": 0}, "on_each_pair's_order": {"agree": 2, "disagree": 0, "too_close_to_tell": 1}}, "r²SCAN against r²SCAN+rVV10": {"on_each_member's_sign": {"agree": 3, "disagree": 0}, "on_each_pair's_order": {"agree": 2, "disagree": 0, "too_close_to_tell": 1}, "mean_difference": 1.4, "mean_absolute_difference_as_percent_of_the_mean_size": 1.9, "mean_absolute_difference_in_changes_between_members_as_percent_of_their_mean_size": 27.3}, "PBEsol against r²SCAN+rVV10": {"on_each_member's_sign": {"agree": 3, "disagree": 0}, "on_each_pair's_order": {"agree": 2, "disagree": 0, "too_close_to_tell": 1}, "mean_difference": -0.4, "mean_absolute_difference_as_percent_of_the_mean_size": 0.5, "mean_absolute_difference_in_changes_between_members_as_percent_of_their_mean_size": 0.0}, "LDA against r²SCAN+rVV10": {"on_each_member's_sign": {"agree": 3, "disagree": 0}, "on_each_pair's_order": {"agree": 2, "disagree": 0, "too_close_to_tell": 1}, "mean_difference": -1.0, "mean_absolute_difference_as_percent_of_the_mean_size": 1.4, "mean_absolute_difference_in_changes_between_members_as_percent_of_their_mean_size": 27.3}}}]}